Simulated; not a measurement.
{"formula": "Tl2Sr(SeO4)2", "space_group": "R-3m", "property": "lattice thermal conductivity", "of": {"temperature_K": 300}, "method": {"name": "harmonic phonons by finite displacements in r²SCAN", "program": "Our DFT code for the forces and phonopy 4.13 for the interpolation, with our own scripts for the force constants and sums", "known_error": "In our tests of r²SCAN, 11 of 136 crystals with a measured structure had an imaginary mode, and in 7 crystals whose lowest mode was at 20i to 73i cm⁻¹, VASP's lay within 9 cm⁻¹ of it."}, "notes": ["Wavevectors q are in the reciprocal axes of the conventional cell.", "The vibrations are calculated without spin–orbit coupling, which can shift them with such heavy atoms.", "The remaining notes are on the crystal's structure and ground state.", "The gap in r²SCAN is typically 20 to 30% too narrow, by our tests."], "caution": "Some of these results are doubtful; see the notes after them.", "values": {"conductivity_W_per_m_K": null}, "structure": {"cell": {"a": 5.749, "c": 22.287}, "sites": [["Tl", "6c", 0, 0, 0.2017], ["Sr", "3a", 0, 0, 0], ["Se", "6c", 0, 0, 0.3954], ["O", "6c", 0, 0, 0.3216], ["O", "18h", 0.1566, 0.8434, 0.5802]], "relaxed_in": "r²SCAN", "starting_structure": "a calculated one from the Materials Cloud three-dimensional crystals database, as copied in the data set Massive Atomic Diversity"}, "ground_state": {"method": "r²SCAN", "program": "our DFT code", "energy_above_hull_meV_per_atom": 0, "magnetic_order": "none"}, "notes_on_the_results": {"notes": ["No conductivity was calculated, since the Boltzmann equation needs every phonon to be real.", "There are imaginary modes at 4 of the 4 wavevectors that were calculated. The lowest calculated mode is 63i cm⁻¹ at q = (0, 0, 3/2). It has 59% of its kinetic energy on O and 39% on Sr, and moves the atoms mostly perpendicular to c. O moves furthest. So the crystal would distort at 0 K, unless zero-point motion prevents it. Heat can make such a structure stable, which harmonic phonons can't show."]}, "run_times": {"this_property": ["Our DFT code, r²SCAN single point, 13 runs (13 atoms, 4×4×4 k-mesh): 13 to 31 s each on 4 vCPUs (AMD EPYC), summing to 4.5 min.", "Our DFT code, r²SCAN single point, 32 runs (26 atoms, 32 k-points): 10 to 20 s each on 16 vCPUs (AMD EPYC), summing to 7.8 min.", "Our DFT code, r²SCAN DFPT permittivity and Born charges with their ground state (13 atoms, 49 k-points, further k-points of its own for the field's response): 10 s on 16 vCPUs (AMD EPYC).", "phonopy, phonon spectrum and thermal properties from given force constants (13 atoms): 4 s on 4 vCPUs (AMD EPYC).", "phonopy, phonon density of states from given force constants (13 atoms): 3 s on 4 vCPUs (AMD EPYC).", "Together these used 2.4 vCPU-hours."]}}